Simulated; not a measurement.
{"formula": "MgB9N", "space_group": "R-3m", "property": "point defect", "of": {"defect": "O on N's site"}, "method": {"name": "r²SCAN supercell at one k-point, searched from several starting structures in PBEsol, relaxed in VASP, given its energies by single points in our DFT code, corrected for its size, and set against HSE06's band edges", "program": "VASP 6.6.1 for the supercells' structures, with our DFT code for their energies, our DFT code for the band edges and the permittivity, and pydefect 0.10.1 for the correction", "known_error": "Twenty donors' levels were 0.15 eV from measured ones on average, but the seven deeper than 0.1 eV were 0.4 off and the worst 1.4; formation energies were 0.5 eV off for Schottky and Frenkel pairs, nearly all in halides, and a like calculation of neutral oxygen vacancies was 0.8 eV off. All those tests but the oxygen vacancies' had VASP's energies for the supercells, and not our DFT code's. The cells weren't relaxed again in our DFT code, which would usually change the energies only slightly."}, "notes": ["Charges from +1 to −1 were calculated, in a supercell of 88 atoms whose images lie 9.2 Å apart. There, at one mean-value k-point, away from Γ, VASP relaxed eight defect structures with PBEsol, and then, with r²SCAN, the best at each charge that the defect held. A relaxation stops, often at its first step in the second functional, once it is predicted to gain under 4 meV more in the first or 8 meV in the second, and that gain is counted. One that runs out of steps may have up to 50 meV left. The size correction (after Kumagai and Oba) uses a static permittivity of 9.3 to 17.5 by axis.", "Only the nearest neighbours are listed, so longer bonds may be left out.", "The remaining notes are on the crystal's structure and ground state.", "The gap in r²SCAN is typically 20 to 30% too narrow, by our tests."], "caution": "Some of these results are doubtful; see the notes after them.", "values": {"host_band_gap_eV": 2.37, "stable_charges": [1, 0], "further_charges_may_be_stable": true, "transition_levels": [{"charges": "+1/0", "above_valence_band_eV": 2.34, "below_conduction_band_eV": 0.03, "kind": "shallow donor"}], "formation_energy_with_fermi_level_at_valence_band_top_eV": {"+1": -0.7, "0": 1.64}, "formation_energy_with_fermi_level_in_mid_gap_eV": 0.49, "growth_for_these_energies": {"favours_the_defect": "most", "chemical_potentials_from_elements_at_0_K_eV": {"O": -4.99, "N": -3.42}, "in_equilibrium_with": ["solid MgB₇ from the Materials Project", "solid B₆O from the Materials Project", "solid MgO from the Materials Project"]}}, "structure": {"cell": {"a": 5.478, "c": 19.987}, "sites": [["Mg", "6c", 0, 0, 0.1959], ["B", "18h", 0.1059, 0.8941, 0.5362], ["B", "18h", 0.1078, 0.8922, 0.0676], ["B", "18h", 0.1562, 0.8438, 0.6827], ["N", "6c", 0, 0, 0.3004]], "relaxed_in": "r²SCAN", "starting_structure": "a measured one from the Crystallography Open Database"}, "ground_state": {"method": "r²SCAN", "program": "our DFT code", "energy_above_hull_meV_per_atom": 0, "magnetic_order": "none"}, "notes_on_the_results": {"notes": ["Aligned by the mean electrostatic potential, HSE06's valence-band top lies 0.42 eV below r²SCAN's, and its conduction-band bottom 0.06 eV above r²SCAN's, whose gap is 1.89 eV with the supercell's settings. Unless it is said below, a deep level stays put while those edges move, so its depth changes by that edge's shift.", "The formation energies and levels are from single points in our DFT code with r²SCAN, at the same k-point, on the structures that VASP relaxed: the perfect cell's and the defect's at charges of +1, 0 and −1. The elements' energies are our DFT code's too, as the chemical potentials are. The structures, the spins, the orbitals that decide which states count and the band masses are VASP's. So are r²SCAN's own gap and band edges above.", "The level (+1/0) is shallow: no deeper state of its electron was found by a search that began in PBEsol, and a hydrogen-like model with a calculated band mass of 0.43 free-electron masses binds it by roughly 0.029 eV.", "At a charge of +1, it has 3 B at 1.55 Å, where N had 3 B at 1.52 Å.", "At a charge of −1 each of the search's usual starting structures that settled in PBEsol left the extra electrons in its conduction band, which lies too low, or just below it, in an orbital that reaches far from the defect. In the perfect supercell, the best of nine other k-points puts the lowest empty level 0.55 eV higher than the usual one does. So three distorted starting structures were relaxed again at that k-point, whose total energies can't be set against the usual one's. None gave a settled structure with those electrons localised below the usual k-point's conduction band. A DX centre isn't ruled out.", "With the Fermi level at the valence-band top, the formation energy is 4.83 eV at a charge of −1. By these runs that charge is never stable, and in a larger cell the defect may not keep it.", "N₂ and O₂ are taken as no richer than at 1000 K and 1 bar, and all else is at 0 K. With the Fermi level less than 0.70 eV above the valence-band top its energy is below zero, so it would form until it had pushed the Fermi level back."]}, "run_times": {"this_property": ["Our DFT code, r²SCAN single point, 5 runs: from 7 s (22 atoms, 108 k-points) to 32 s (88 atoms, 1 k-point, spin-polarised) on 4 vCPUs (Intel Xeon), summing to 84 s.", "Our DFT code, HSE06 single point with band energies (22 atoms, 108 k-points, bands at 3 k-points): 1.8 min on 16 vCPUs (Intel Xeon).", "Our DFT code, r²SCAN single point with band energies (22 atoms, 128 k-points, bands at 4 k-points): 5 s on 4 vCPUs (Intel Xeon 6975P-C).", "Our DFT code, r²SCAN DFPT Γ-point phonons, permittivity and Born charges with their ground state (22 atoms, 108 k-points, 108-point k-mesh for the density and further k-points of its own for the field's response): 21 s on 16 vCPUs (AMD EPYC).", "pydefect, finite-size charge corrections, 7 runs: 2 to 3 s each on 4 vCPUs (AMD EPYC), summing to 15 s.", "Its runs, timed or not, include those on the perfect crystal, and any on an element, but not those behind its hull of competing phases."]}}